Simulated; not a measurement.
{"formula": "BaV2(P2O7)2", "space_group": "P-1", "property": "band gap", "method": {"name": "HSE06, without phonons or spin–orbit coupling", "program": "dft", "known_error": "In our tests on seven magnetic oxides of Ti or V, HSE06's gap was 0.9 to 2.2 eV wider than the measured one."}, "notes": ["The least direct gap is taken within one spin.", "Excitations within a partly filled d shell can absorb light far below this gap.", "Coordinates of k are in the reciprocal axes of the conventional cell.", "The remaining notes are on the crystal's structure and ground state.", "r²SCAN+U can choose the wrong magnetic order, or give one to a crystal that really has none."], "caution": "The crystal's structure or ground state is in some doubt; see the notes after the results.", "structure": {"cell": {"a": 6.157, "b": 6.31, "c": 7.911, "alpha": 96.44, "beta": 101.25, "gamma": 105.71}, "sites": [["Ba", "1a", 0, 0, 0], ["V", "2i", 0.3788, 0.6945, 0.2296], ["P", "2i", 0.1855, 0.47, 0.8096], ["P", "2i", 0.4791, 0.2467, 0.334], ["O", "2i", 0.0626, 0.6764, 0.2612], ["O", "2i", 0.2175, 0.6462, 0.9674], ["O", "2i", 0.2611, 0.6011, 0.6589], ["O", "2i", 0.3107, 0.3609, 0.2429], ["O", "2i", 0.3356, 0.3144, 0.8463], ["O", "2i", 0.4326, 0.0233, 0.2175], ["O", "2i", 0.4719, 0.2314, 0.5209]], "relaxed_in": "r²SCAN+U (U = 1 eV on V)", "starting_structure": "a calculated one from the Materials Project"}, "values": {"band_gap_eV": 3.24, "gap_type": "indirect", "valence_top_at": "Γ", "conduction_bottom_at": "zone-boundary point k = (0.5, −0.5, 0)", "least_direct_gap_eV": 3.29, "least_direct_gap_at": "zone-boundary point k = (0.5, 0, −0.5)", "sizes_of_the_largest_moments_within_atomic_spheres_μB": {"V": 1.54}}, "ground_state": {"method": "r²SCAN+U", "program": "dft", "energy_above_hull_meV_per_atom": 0, "band_gap_eV": 1.57, "magnetic_order": "ferromagnetic", "kind_of_order_is_decided_in_this_method": false}, "notes_on_the_results": {"notes": ["Both edges belong to the majority spin.", "The remaining notes are on the crystal's structure and ground state.", "The magnetic order is undecided, since the lowest states are too close to rank with confidence.", "The gap depends on the order: in r²SCAN+U and on the same k-points, another state, with opposed spins and no net moment, has a gap that is 0.18 eV wider."]}, "run_times": {"this_property": ["HSE06 single point with band energies (21 atoms, 30 k-points, bands at 3 k-points, spin-polarised): 11 min on 16 vCPUs (AMD EPYC)."]}}